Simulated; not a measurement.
{"material": "amorphous In₂O₃ on monolayer WSe₂", "family": "amorphous insulators on monolayer channels", "design": {"channel": "WSe2", "host": "In", "guest": null, "share": 0.2, "nitrogen": 0}, "what": "one periodic stack of amorphous In₂O₃ and monolayer WSe₂, with two interfaces", "formula": "In56W12H8O88Se24", "method": "A stack is periodic, with one perfect trigonal prismatic sheet of 12 formula units between the two faces of a film of the insulator. The film was melted and quenched alone by the learned potential PET-MAD, with every mass set to 25 u, and four hydrogens on each face, which extra anions balance (two H₂O in an oxide). Restraints kept it within 21 Å, the anions apart, and each hydrogen on an anion near its face. That potential, with D3's dispersion, laid the sheet on the film and set the stack's height. Then r²SCAN+rVV10 relaxed its atoms for up to about eight steps at Γ, and r²SCAN at one other k-point lined up the sheet and the film's middle by the potentials at their atoms. The insulator's edges are medians over 6 cells of the glass alone, which PET-MAD quenched and r²SCAN relaxed. They are from PBE0 with 1/ε∞ of exact exchange, in one snapshot of PET-MAD's zero-point and 300 K vibrations. The sheet is cut from the 2H crystal, as r²SCAN+rVV10 relaxes that. Its edges are the free sheet's in HSE06, each moved as spin–orbit coupling moves r²SCAN's. The code is our DFT code, but for the crystal, the spin–orbit shifts and the glass's ε∞, which are VASP's.", "check_against_measurements": {"summary": "This method failed its check, against 20 barriers for holes by photoemission on MoS₂ and WS₂ of one or more layers. A change of insulator was 1.31 eV off (root mean square), where 0.5 was allowed and predicting no change gives 1.28. The values were 1.0 eV off, and the worst, one each of TiO₂ and ZnO, 2.5 eV. Three changes of channel on silica were 0.95 eV off, against 0.57. Six conduction edges by internal photoemission were from 0.4 eV too low to 1.4 eV too high. These figures are from before hydrogen was tethered to the anions in the melt. The channel's gap, which the barrier for electrons subtracts, is unchecked, as are the density, the permittivity and the bonds.", "properties": {}}, "caveats": ["The barriers rest on the dipoles of the film's faces, which the potential and the assumed amount of hydrogen set, and the standard errors leave that out. The potential feels no long-range field, and nothing keeps a film unpolarised. So a stack's barriers are for the film's middle, between faces whose own can differ by 2 eV. An insulator that is grown on a sheet may meet it quite differently, and its screening of the sheet's gap isn't included.", "A stack has a gap if r²SCAN gives it over 0.3 eV at its one k-point. The others are averaged in, and the mean is unsound if they are the majority.", "By our own rule, a cell is partly crystallised if its cations' strongest Bragg peak is over half a perfect crystal's. Glassy ones have 0.15 to 0.4 of it, and some lie between.", "The hybrid's gaps of these glasses can miss those of real films by about 2 eV either way. Silica's is 9.9 eV against a measured 8.9 (Afanas'ev and Stesmans, 2000).", "The quick quench leaves defects in some films, such as molecules of water, or silicon with under four anions."], "this_stack": {"electron_barrier_ev": -1.926, "hole_barrier_ev": 2.516, "r2scan_gap_at_one_k_point_ev": 0.607}, "mean_of_all_stacks": {"electron_barrier_ev": -1.745, "hole_barrier_ev": 2.335, "percent_with_a_gap": 100.0}, "partly_crystallised": false, "strongest_bragg_peak_of_the_cations": 0.329, "closest_pair_across_without_hydrogen": {"atoms": "Se–O", "angstrom": 2.66}, "hydrogens_on_no_anion": 0, "oxygens_with_two_or_more_hydrogens": 0, "quench_ps": 15.0, "structure_from_learned_potential": {"lattice_angstrom": [[11.424, 0.0, 0.0], [-5.712, 9.894, 0.0], [0.0, 0.0, 26.285]], "sites_fractional": [["W", 0.1868, 0.6734, 0.0666], ["Se", 0.8518, 0.3394, 0.0034], ["Se", 0.8511, 0.3393, 0.1305], ["W", 0.352, 0.0049, 0.0664], ["Se", 0.0177, 0.6739, 0.0049], ["Se", 0.0192, 0.6716, 0.1299], ["W", 0.1846, 0.1726, 0.0675], ["Se", 0.8517, 0.8395, 0.0044], ["Se", 0.85, 0.8395, 0.1308], ["W", 0.352, 0.5055, 0.0666], ["Se", 0.0192, 0.1741, 0.0045], ["Se", 0.018, 0.1733, 0.1306], ["W", 0.5197, 0.8398, 0.0648], ["Se", 0.1848, 0.5052, 0.0036], ["Se", 0.1864, 0.5073, 0.1296], ["W", 0.5181, 0.3388, 0.0673], ["Se", 0.182, 0.004, 0.0048], ["Se", 0.1862, 0.0055, 0.1304], ["W", 0.6846, 0.6722, 0.067], ["Se", 0.3512, 0.3376, 0.0039], ["Se", 0.3516, 0.3397, 0.1306], ["W", 0.8516, 0.007, 0.067], ["Se", 0.5185, 0.6704, 0.0026], ["Se", 0.5181, 0.6738, 0.1291], ["W", 0.6853, 0.1729, 0.0667], ["Se", 0.3512, 0.8394, 0.002], ["Se", 0.3548, 0.8394, 0.1284], ["W", 0.8502, 0.5047, 0.0672], ["Se", 0.5183, 0.1725, 0.0036], ["Se", 0.5176, 0.1712, 0.1301], ["W", 0.0168, 0.8392, 0.0682], ["Se", 0.6843, 0.5049, 0.004], ["Se", 0.6847, 0.506, 0.1306], ["W", 0.0179, 0.3397, 0.0672], ["Se", 0.6876, 0.0085, 0.0025], ["Se", 0.6832, 0.005, 0.1295], ["O", 0.909, 0.8438, 0.5424], ["In", 0.6224, 0.8768, 0.6181], ["O", 0.821, 0.593, 0.3449], ["In", 0.8753, 0.0356, 0.3077], ["O", 0.9035, 0.1991, 0.2658], ["O", 0.8219, 0.0537, 0.626], ["O", 0.5915, 0.8985, 0.6973], ["O", 0.1721, 0.5999, 0.6828], ["O", 0.0645, 0.6021, 0.4301], ["O", 0.0143, 0.544, 0.8946], ["In", 0.7028, 0.4057, 0.5657], ["In", 0.0107, 0.5896, 0.6409], ["O", 0.876, 0.608, 0.5874], ["O", 0.5476, 0.2034, 0.5742], ["In", 0.4476, 0.7655, 0.8464], ["In", 0.0897, 0.8437, 0.5597], ["O", 0.0842, 0.5008, 0.5808], ["O", 0.408, 0.211, 0.3381], ["In", 0.231, 0.4584, 0.6968], ["O", 0.3736, 0.7492, 0.4339], ["O", 0.4158, 0.6406, 0.535], ["In", 0.8547, 0.3786, 0.8559], ["O", 0.3229, 0.5733, 0.8838], ["O", 0.935, 0.4096, 0.3384], ["In", 0.869, 0.4894, 0.4013], ["In", 0.8849, 0.0132, 0.5482], ["In", 0.2178, 0.2027, 0.3539], ["O", 0.9782, 0.4076, 0.7897], ["In", 0.3716, 0.1479, 0.5277], ["O", 0.1766, 0.2618, 0.8562], ["In", 0.0511, 0.703, 0.843], ["O", 0.6404, 0.2743, 0.732], ["O", 0.7268, 0.649, 0.8922], ["In", 0.9478, 0.8063, 0.7404], ["O", 0.6846, 0.3171, 0.3725], ["O", 0.8405, 0.5317, 0.8125], ["In", 0.7652, 0.6557, 0.6428], ["In", 0.7928, 0.6726, 0.495], ["O", 0.614, 0.5072, 0.5277], ["O", 0.2701, 0.7812, 0.8461], ["In", 0.2006, 0.1578, 0.7487], ["O", 0.0487, 0.3731, 0.463], ["In", 0.6911, 0.7327, 0.3815], ["O", 0.0663, 0.7227, 0.2933], ["O", 0.611, 0.5345, 0.736], ["O", 0.7901, 0.7714, 0.7924], ["In", 0.9492, 0.2884, 0.6127], ["In", 0.3469, 0.4423, 0.8314], ["In", 0.5332, 0.3559, 0.6961], ["O", 0.3621, 0.6283, 0.2416], ["O", 0.4042, 0.6401, 0.7218], ["O", 0.1515, 0.7996, 0.6275], ["In", 0.5127, 0.8841, 0.3646], ["In", 0.2745, 0.675, 0.5694], ["O", 0.2194, 0.0613, 0.5929], ["O", 0.3232, 0.1125, 0.9131], ["O", 0.7894, 0.1163, 0.7586], ["O", 0.3209, 0.3096, 0.5403], ["O", 0.2474, 0.3455, 0.3006], ["O", 0.1275, 0.0116, 0.3172], ["In", 0.0585, 0.972, 0.4435], ["O", 0.3348, 0.2084, 0.6863], ["In", 0.2087, 0.2365, 0.6125], ["O", 0.8333, 0.8465, 0.3227], ["In", 0.1484, 0.0701, 0.8767], ["In", 0.852, 0.4337, 0.7378], ["O", 0.1581, 0.8857, 0.3966], ["O", 0.886, 0.6208, 0.6985], ["O", 0.887, 0.2126, 0.8682], ["O", 0.9525, 0.0328, 0.9029], ["In", 0.8228, 0.8514, 0.8666], ["O", 0.4292, 0.9962, 0.395], ["O", 0.6696, 0.9047, 0.4214], ["O", 0.1033, 0.7844, 0.7703], ["O", 0.5393, 0.5083, 0.3725], ["O", 0.6303, 0.7035, 0.6099], ["In", 0.3043, 0.9234, 0.7896], ["O", 0.2155, 0.8009, 0.208], ["In", 0.8374, 0.1119, 0.4204], ["O", 0.2321, 0.5619, 0.3365], ["O", 0.064, 0.4977, 0.2469], ["In", 0.158, 0.2808, 0.486], ["In", 0.8948, 0.0507, 0.7026], ["O", 0.2294, 0.3569, 0.7631], ["In", 0.9886, 0.8058, 0.3451], ["O", 0.6523, 0.8887, 0.8713], ["In", 0.6021, 0.0743, 0.7279], ["O", 0.019, 0.8582, 0.8674], ["In", 0.541, 0.7876, 0.4818], ["In", 0.2401, 0.7044, 0.2727], ["In", 0.5576, 0.1766, 0.4257], ["O", 0.9532, 0.0719, 0.4732], ["O", 0.3775, 0.9627, 0.7114], ["O", 0.824, 0.3073, 0.5558], ["O", 0.9984, 0.1781, 0.364], ["O", 0.4873, 0.2765, 0.4669], ["In", 0.5889, 0.3948, 0.3225], ["O", 0.3853, 0.8856, 0.3042], ["In", 0.9946, 0.4925, 0.5065], ["O", 0.1898, 0.9697, 0.4979], ["O", 0.2051, 0.1709, 0.4311], ["In", 0.7012, 0.0698, 0.8368], ["O", 0.8851, 0.7875, 0.4245], ["O", 0.4193, 0.8288, 0.613], ["In", 0.6077, 0.7229, 0.7373], ["O", 0.5093, 0.9629, 0.7992], ["O", 0.4993, 0.3957, 0.8434], ["In", 0.3042, 0.997, 0.334], ["O", 0.5464, 0.7391, 0.3338], ["O", 0.3091, 0.4472, 0.4424], ["O", 0.2982, 0.1002, 0.8049], ["In", 0.9074, 0.5345, 0.2819], ["O", 0.3265, 0.4394, 0.6328], ["In", 0.7575, 0.2365, 0.3082], ["O", 0.8001, 0.8274, 0.6939], ["O", 0.5478, 0.5068, 0.2658], ["O", 0.7113, 0.0595, 0.3433], ["In", 0.6438, 0.1188, 0.5311], ["In", 0.2098, 0.5466, 0.4166], ["In", 0.4662, 0.208, 0.8603], ["In", 0.409, 0.5458, 0.3101], ["O", 0.7297, 0.1855, 0.4578], ["In", 0.4889, 0.4521, 0.4513], ["O", 0.8894, 0.3852, 0.6657], ["In", 0.4761, 0.518, 0.5772], ["In", 0.3605, 0.7755, 0.6882], ["O", 0.824, 0.5057, 0.481], ["O", 0.6716, 0.9464, 0.5388], ["O", 0.5146, 0.6407, 0.813], ["O", 0.4488, 0.0149, 0.4975], ["In", 0.0752, 0.3617, 0.3066], ["O", 0.0687, 0.2468, 0.6711], ["In", 0.2739, 0.8592, 0.4549], ["O", 0.6522, 0.2233, 0.8578], ["O", 0.0871, 0.9834, 0.7008], ["O", 0.1616, 0.7231, 0.5203], ["O", 0.6079, 0.4525, 0.6286], ["O", 0.0465, 0.2099, 0.563], ["In", 0.0233, 0.2553, 0.806], ["O", 0.0004, 0.0776, 0.7741], ["In", 0.2509, 0.9933, 0.6614], ["In", 0.6708, 0.5612, 0.8148], ["O", 0.7187, 0.3675, 0.2661], ["O", 0.6227, 0.6661, 0.4578], ["H", 0.0726, 0.4806, 0.2116], ["H", 0.6294, 0.5928, 0.2614], ["H", 0.445, 0.7, 0.2278], ["H", 0.1578, 0.8315, 0.2224], ["H", 0.2325, 0.556, 0.8906], ["H", 0.934, 0.1075, 0.8972], ["H", 0.645, 0.6226, 0.911], ["H", 0.9972, 0.5657, 0.9285]]}, "structure_after_r2scan": {"lattice_angstrom": [[11.424, 0.0, 0.0], [-5.712, 9.894, 0.0], [0.0, 0.0, 26.285]], "sites_fractional": [["W", 0.2059, 0.6547, 0.0673], ["Se", 0.8703, 0.3208, 0.0035], ["Se", 0.8686, 0.3196, 0.1309], ["W", 0.3693, 0.9862, 0.0665], ["Se", 0.0374, 0.6561, 0.0059], ["Se", 0.0373, 0.6539, 0.1306], ["W", 0.2045, 0.1546, 0.0672], ["Se", 0.8708, 0.8217, 0.0038], ["Se", 0.869, 0.821, 0.1312], ["W", 0.3702, 0.4864, 0.067], ["Se", 0.038, 0.1562, 0.0046], ["Se", 0.0373, 0.1542, 0.1311], ["W", 0.5381, 0.821, 0.0655], ["Se", 0.203, 0.4864, 0.0039], ["Se", 0.2047, 0.4876, 0.1309], ["W", 0.5363, 0.32, 0.067], ["Se", 0.2013, 0.9864, 0.004], ["Se", 0.2054, 0.9888, 0.1307], ["W", 0.7044, 0.6538, 0.0668], ["Se", 0.3701, 0.3203, 0.0032], ["Se", 0.3707, 0.3207, 0.131], ["W", 0.8704, 0.9881, 0.0671], ["Se", 0.5371, 0.6521, 0.003], ["Se", 0.5374, 0.6547, 0.1298], ["W", 0.7031, 0.1538, 0.0667], ["Se", 0.3701, 0.8201, 0.0023], ["Se", 0.3735, 0.8216, 0.1294], ["W", 0.8687, 0.4861, 0.0674], ["Se", 0.5358, 0.1534, 0.0031], ["Se", 0.5357, 0.1525, 0.1304], ["W", 0.0364, 0.8223, 0.0682], ["Se", 0.7034, 0.4861, 0.0035], ["Se", 0.7029, 0.4869, 0.1309], ["W", 0.0367, 0.3211, 0.0677], ["Se", 0.7056, 0.989, 0.0027], ["Se", 0.7025, 0.9868, 0.1301], ["O", 0.9132, 0.8658, 0.5293], ["In", 0.63, 0.8732, 0.6224], ["O", 0.8144, 0.5969, 0.3427], ["In", 0.9426, 0.0629, 0.3103], ["O", 0.9099, 0.2008, 0.2705], ["O", 0.8202, 0.0609, 0.6268], ["O", 0.6052, 0.9098, 0.7019], ["O", 0.1749, 0.6095, 0.6943], ["O", 0.0748, 0.6393, 0.414], ["O", 0.0183, 0.547, 0.8949], ["In", 0.6663, 0.3773, 0.5568], ["In", 0.0247, 0.6046, 0.6449], ["O", 0.9043, 0.653, 0.5905], ["O", 0.5013, 0.1759, 0.5598], ["In", 0.4467, 0.7673, 0.8482], ["In", 0.0724, 0.8381, 0.5609], ["O", 0.0928, 0.5135, 0.5879], ["O", 0.412, 0.2247, 0.3524], ["In", 0.2354, 0.464, 0.6943], ["O", 0.3576, 0.7351, 0.4252], ["O", 0.3885, 0.6296, 0.5342], ["In", 0.859, 0.3815, 0.8578], ["O", 0.3315, 0.5739, 0.8856], ["O", 0.9368, 0.4211, 0.3377], ["In", 0.8727, 0.5061, 0.4027], ["In", 0.8731, 0.0241, 0.5467], ["In", 0.2266, 0.2401, 0.37], ["O", 0.9823, 0.4124, 0.7918], ["In", 0.3286, 0.1563, 0.5162], ["O", 0.1734, 0.2612, 0.8537], ["In", 0.0531, 0.7055, 0.8441], ["O", 0.6451, 0.2807, 0.734], ["O", 0.7175, 0.6464, 0.8903], ["In", 0.952, 0.8182, 0.7406], ["O", 0.6933, 0.341, 0.3744], ["O", 0.8419, 0.5346, 0.8139], ["In", 0.7636, 0.6485, 0.6452], ["In", 0.774, 0.6733, 0.4961], ["O", 0.6008, 0.5049, 0.5283], ["O", 0.2715, 0.7832, 0.8457], ["In", 0.2049, 0.1588, 0.7467], ["O", 0.0479, 0.4075, 0.4655], ["In", 0.6786, 0.746, 0.3827], ["O", 0.0577, 0.7401, 0.2885], ["O", 0.6245, 0.5441, 0.7316], ["O", 0.7892, 0.7755, 0.7925], ["In", 0.9403, 0.2964, 0.6148], ["In", 0.3426, 0.4425, 0.8296], ["In", 0.5371, 0.3592, 0.6952], ["O", 0.3696, 0.653, 0.2404], ["O", 0.4266, 0.642, 0.7025], ["O", 0.1826, 0.8108, 0.6212], ["In", 0.4935, 0.8883, 0.3666], ["In", 0.2832, 0.7205, 0.5647], ["O", 0.1979, 0.0626, 0.5902], ["O", 0.3254, 0.1217, 0.9135], ["O", 0.7959, 0.1254, 0.762], ["O", 0.3038, 0.3246, 0.5357], ["O", 0.2468, 0.3555, 0.3059], ["O", 0.1227, 0.0538, 0.3228], ["In", 0.0314, 0.9643, 0.4511], ["O", 0.3443, 0.2044, 0.6866], ["In", 0.1928, 0.2372, 0.6099], ["O", 0.834, 0.8641, 0.3274], ["In", 0.1486, 0.0716, 0.8766], ["In", 0.8572, 0.4426, 0.7404], ["O", 0.1349, 0.9007, 0.3963], ["O", 0.8967, 0.6319, 0.7001], ["O", 0.8891, 0.2139, 0.8689], ["O", 0.9527, 0.0342, 0.903], ["In", 0.8223, 0.851, 0.8683], ["O", 0.4029, 0.9932, 0.4068], ["O", 0.6506, 0.9025, 0.4225], ["O", 0.103, 0.7918, 0.7725], ["O", 0.5355, 0.5219, 0.3717], ["O", 0.6365, 0.7008, 0.6063], ["In", 0.305, 0.9267, 0.7892], ["O", 0.2301, 0.8275, 0.2081], ["In", 0.8067, 0.1091, 0.4187], ["O", 0.2287, 0.5771, 0.3304], ["O", 0.0613, 0.5095, 0.2442], ["In", 0.1311, 0.2876, 0.4847], ["In", 0.8881, 0.0555, 0.7031], ["O", 0.2311, 0.3583, 0.7601], ["In", 0.9732, 0.8032, 0.3462], ["O", 0.6507, 0.8872, 0.872], ["In", 0.6051, 0.0812, 0.7318], ["O", 0.0177, 0.8585, 0.8689], ["In", 0.5126, 0.7854, 0.4822], ["In", 0.2389, 0.7229, 0.2713], ["In", 0.5476, 0.1903, 0.4158], ["O", 0.9345, 0.0857, 0.4714], ["O", 0.3822, 0.9669, 0.7115], ["O", 0.8127, 0.3178, 0.5586], ["O", 0.9945, 0.1985, 0.3724], ["O", 0.4823, 0.285, 0.4653], ["In", 0.5966, 0.4132, 0.3239], ["O", 0.367, 0.9019, 0.31], ["In", 0.9791, 0.4946, 0.519], ["O", 0.1855, 0.956, 0.4975], ["O", 0.1939, 0.1617, 0.4456], ["In", 0.7001, 0.0729, 0.8413], ["O", 0.8634, 0.7811, 0.4254], ["O", 0.4365, 0.8424, 0.6158], ["In", 0.6133, 0.7304, 0.7371], ["O", 0.5116, 0.9725, 0.8017], ["O", 0.4969, 0.3965, 0.8363], ["In", 0.2886, 0.0134, 0.3412], ["O", 0.541, 0.754, 0.3318], ["O", 0.2782, 0.4174, 0.4244], ["O", 0.2968, 0.102, 0.8059], ["In", 0.9067, 0.5437, 0.281], ["O", 0.3368, 0.4239, 0.6362], ["In", 0.7632, 0.2438, 0.3079], ["O", 0.8029, 0.8338, 0.6918], ["O", 0.5262, 0.4916, 0.2658], ["O", 0.6759, 0.0838, 0.3543], ["In", 0.5846, 0.0693, 0.528], ["In", 0.1916, 0.5453, 0.4096], ["In", 0.4683, 0.2137, 0.8601], ["In", 0.4079, 0.5602, 0.3075], ["O", 0.6875, 0.1668, 0.4623], ["In", 0.4716, 0.4567, 0.4489], ["O", 0.8956, 0.3982, 0.6688], ["In", 0.4635, 0.5258, 0.576], ["In", 0.3663, 0.7809, 0.6886], ["O", 0.8228, 0.5158, 0.4819], ["O", 0.6639, 0.9396, 0.5415], ["O", 0.5015, 0.6435, 0.8067], ["O", 0.4064, 0.8894, 0.5099], ["In", 0.0783, 0.3782, 0.3032], ["O", 0.0659, 0.2531, 0.6699], ["In", 0.2367, 0.8287, 0.4501], ["O", 0.655, 0.2297, 0.8611], ["O", 0.0979, 0.9835, 0.6985], ["O", 0.1258, 0.705, 0.5177], ["O", 0.6265, 0.4426, 0.6272], ["O", 0.0335, 0.2215, 0.5611], ["In", 0.0184, 0.2524, 0.8039], ["O", 0.0027, 0.0764, 0.7707], ["In", 0.2619, 0.0026, 0.6566], ["In", 0.6726, 0.5635, 0.8124], ["O", 0.7178, 0.3727, 0.2668], ["O", 0.5999, 0.6652, 0.46], ["H", 0.063, 0.4924, 0.2083], ["H", 0.5893, 0.5474, 0.24], ["H", 0.4555, 0.7294, 0.2308], ["H", 0.1598, 0.8444, 0.2202], ["H", 0.2418, 0.5528, 0.8961], ["H", 0.9362, 0.1105, 0.8977], ["H", 0.6369, 0.6201, 0.9101], ["H", 0.0065, 0.5698, 0.9294]]}, "definitions": "The barrier for holes is the channel's valence edge less the insulator's, and that for electrons is the insulator's conduction edge less the channel's. By our own rule, the glass's valence edge passes over one filled level for every 20 anions, which in oxides usually puts it 0.2 to 0.7 eV under the highest, and with nitrogen can put it further. Its conduction edge passes over up to as many empty levels that are spread over fewer than ten atoms.", "run_times": ["r²SCAN and HSE06 on the channel in our DFT code, 2 runs (3 to 12 atoms): 24 to 45 s each on 16 vCPUs (AMD EPYC, Intel Xeon).", "melt, quench and vibrations of the glass with PET-MAD, 6 runs (115 atoms): 1,498 to 3,510 s each on 4 vCPUs (AMD EPYC, Intel Xeon).", "r²SCAN relaxation of the glass in our DFT code, 6 runs (115 atoms): 99 to 531 s each on 16 vCPUs (AMD EPYC, Intel Xeon).", "levels of the glass in our DFT code, once with HSE06 and twice with dielectric-dependent PBE0, 6 runs (115 atoms): 359 to 813 s each on 16 vCPUs (AMD EPYC, Intel Xeon).", "melt and quench of the film with PET-MAD, 16 runs (152 atoms): 2,346 to 2,869 s each on 4 vCPUs (AMD EPYC).", "relaxation of the sheet on the film with PET-MAD and D3, 16 runs (188 atoms): 472 to 1,259 s each on 4 vCPUs (AMD EPYC).", "r²SCAN+rVV10 relaxation of the stack in our DFT code, 16 runs (188 atoms): 84 to 374 s each on 16 vCPUs (AMD EPYC, Intel Xeon)."]}